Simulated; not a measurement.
{"material": "amorphous SiO₂/largely crystalline HfO₂ with an oxide layer of 50% Ag and 50% V", "family": "dipole layers between amorphous silica and largely crystalline hafnia", "design": {"dopant": "Ag", "codopant": "V", "share": 50}, "added_cations_1e14_per_cm2": {"Ag": 3.63, "V": 3.63}, "method": "Learned potentials made this structure. NEP89 quenched the two films, and PET-MAD relaxed them, and then, with every mass set to 25 u, melted the middle of the stack at 5000 K, held it at 3200 K for 4.5 ps, cooled it to 1400 K in 9 ps and then to 100 K, and relaxed it. r²SCAN at 500 eV (PAW, Γ point, dipole correction) then relaxed it for up to 12 steps, towards 0.12 eV/Å. Atoms tagged 0 stayed where the potentials put them, and those tagged 2 moved as one body. The undoped stacks' and crystalline oxides' values were calculated beforehand in the DFT code, with the same PAW files. A threshold shift is the vacuum step of a blank, which is the same stack with a layer of HfO₂, less this stack's.", "check_against_measurements": "This method missed its check: for six elements, differences between mean shifts were 0.32 V off, where 0.25 was allowed and predicting no change gives 0.44. That supports a large change's direction, and not its size. The other quantities are unchecked. No measured shift was compared for Ag. No measured shift was compared for V.", "limits": "There is no silicon channel, gate metal or fixed charge, and the layer was put at the interface by hand. The potentials have no explicit long-range electrostatics. PET-MAD's energies favour large dipoles more than r²SCAN's do, so it probably exaggerates differences between layers. The slab's free faces can set its gap. The melt's height is fixed by an assumed volume for each oxide, which the added thickness mostly repeats.", "note": "This is one small glass. Its step scatters from glass to glass by 0.6 to 1.2 V, depending on the layer, so only the mean of many is a prediction. A state's shares are as the DFT code divides it among the atoms, and another division would give other shares.", "zero_of_the_shifts": "The blank only adds HfO₂ to HfO₂, which should shift nothing, yet its vacuum step lies 0.26 ± 0.05 V from that of the stack with no layer, for an unknown cause. So the zero of these shifts is unsure by about that much, and those from the blank were mostly more negative than the measured ones.", "threshold_shift_of_all_cells_V": {"mean": -0.588, "standard_error": 0.077, "cells": 123, "mean_from_the_stack_with_no_layer": -0.32}, "r2SCAN": {"vacuum_step_hafnia_less_silica_eV": -0.812, "slab_gap_eV": 1.589, "highest_filled_state_shares": {"O": 0.5, "Si": 0.0, "Hf": 0.01, "Ag": 0.46, "V": 0.02}, "lowest_empty_state_shares": {"O": 0.28, "Si": 0.02, "Hf": 0.0, "Ag": 0.02, "V": 0.69}, "threshold_shift_V": -0.806, "largest_force_left_eV_per_angstrom": 0.06, "dopants": {"Ag": {"effective_coordination_number": 3.82, "oxygen_bond_angstrom": 2.343, "share_of_its_oxygens_on_Si": 0.44, "share_of_its_oxygens_on_Hf": 0.33}, "V": {"effective_coordination_number": 3.66, "oxygen_bond_angstrom": 1.705, "share_of_its_oxygens_on_Si": 0.33, "share_of_its_oxygens_on_Hf": 0.4}}, "Si_O_Si_bridges": 46, "oxygens_on_one_Si": 5, "O_O_bonds": 0}, "structure_from_the_learned_potentials": {"cell_angstrom": [10.5, 10.5, 29.0], "elements": "O O O O Si O Si O O O O O Si O O Si Si Si O Si Si O O O Si O Si O O Si O O O Si O O O O O Si Si O O Si O O O O O Si Si O O O O O O Si Si O Si O O O Si Si O O Si O O Si O O Hf Hf O O O O O O O O O Hf Hf O Hf O Hf Hf Hf Hf O O Hf O Hf O O O O O O O O Hf Hf O Hf Hf Hf O O O Hf O O O O O O Hf O Hf O O O O O O Hf Hf O O O Hf O O O O Hf Hf Ag V O O V V O O O Ag O O V Ag Ag O O O O O", "tags": "10110000110111101011100100001110110111110001000101110100000011100101001011211212112221121211122221221211121222221122222121121111121221211112221211111111111111111111", "positions_angstrom": [[5.367, 9.862, 11.74], [8.443, 6.073, 7.696], [7.332, 7.889, 11.406], [6.124, 1.536, 12.888], [9.724, 2.888, 8.177], [2.887, 0.908, 7.881], [4.263, 3.494, 6.849], [10.034, 6.24, 5.686], [3.492, 9.007, 8.736], [2.464, 2.77, 10.597], [4.219, 4.968, 6.182], [9.562, 6.655, 10.264], [3.925, 3.163, 10.062], [5.215, 7.661, 10.074], [1.731, 5.074, 11.976], [7.697, 0.242, 5.707], [2.189, 1.486, 11.641], [8.454, 5.959, 6.062], [8.585, 1.335, 11.92], [3.164, 5.723, 11.622], [6.121, 8.805, 10.768], [3.634, 6.554, 8.044], [2.22, 6.694, 5.88], [0.622, 0.995, 11.227], [1.938, 1.7, 6.795], [7.77, 4.581, 5.472], [6.352, 8.117, 5.966], [4.83, 7.526, 5.822], [7.633, 5.35, 10.137], [7.692, 1.647, 13.223], [10.112, 3.457, 11.494], [3.028, 2.708, 6.093], [8.929, 8.857, 8.914], [8.975, 5.566, 9.138], [8.655, 2.882, 6.989], [9.317, 1.953, 9.456], [3.542, 1.156, 12.665], [4.188, 4.629, 10.851], [8.011, 0.603, 14.435], [9.815, 1.908, 11.01], [7.491, 9.409, 8.35], [9.236, 10.458, 5.263], [0.541, 7.594, 7.78], [2.552, 10.27, 9.124], [6.641, 9.567, 5.234], [3.904, 3.24, 8.441], [10.012, 4.357, 8.812], [6.692, 9.832, 9.66], [6.643, 8.289, 7.549], [3.772, 7.532, 9.336], [8.178, 6.516, 11.196], [2.963, 0.364, 10.547], [7.672, 0.173, 7.341], [1.167, 9.438, 9.605], [0.144, 10.117, 7.548], [0.609, 8.67, 5.379], [5.844, 3.1, 6.678], [0.024, 8.908, 8.628], [0.727, 7.261, 6.18], [7.322, 1.73, 5.154], [0.844, 3.843, 12.506], [1.559, 2.48, 12.922], [2.866, 6.9, 10.538], [1.306, 0.767, 5.623], [0.179, 10.134, 5.918], [4.948, 0.955, 11.877], [0.671, 2.4, 7.596], [8.374, 5.898, 12.694], [3.73, 6.478, 6.446], [7.495, 7.1, 5.42], [5.033, 2.086, 10.643], [7.357, 3.101, 6.061], [10.263, 5.431, 20.171], [10.349, 3.744, 18.174], [7.403, 7.164, 23.418], [1.218, 3.684, 19.688], [7.535, 5.396, 20.007], [8.551, 1.914, 23.845], [2.322, 5.426, 19.919], [8.877, 3.666, 22.032], [8.011, 3.181, 13.736], [10.258, 8.767, 20.143], [3.301, 5.411, 23.843], [0.903, 3.662, 21.84], [0.864, 8.914, 23.798], [1.14, 0.165, 19.721], [9.107, 2.067, 18.434], [8.552, 8.912, 23.846], [6.375, 3.667, 19.631], [6.152, 3.666, 21.833], [3.723, 8.913, 18.617], [3.723, 1.889, 18.396], [1.204, 7.147, 19.728], [7.403, 3.664, 23.419], [3.307, 8.918, 23.842], [6.11, 8.916, 23.787], [4.743, 8.916, 22.312], [3.955, 1.908, 16.349], [9.994, 8.915, 22.323], [3.306, 1.915, 23.841], [10.349, 7.077, 18.151], [3.622, 3.664, 22.024], [5.053, 3.701, 18.094], [7.682, 0.626, 17.352], [2.503, 0.081, 18.146], [3.627, 7.165, 22.032], [9.797, 1.642, 16.306], [4.742, 1.916, 22.312], [7.406, 0.163, 23.419], [0.862, 1.916, 23.8], [9.994, 1.915, 22.324], [2.156, 3.663, 23.422], [6.313, 0.211, 19.737], [10.256, 2.024, 20.155], [8.875, 7.168, 22.027], [6.106, 5.415, 23.79], [2.156, 7.164, 23.423], [6.153, 7.163, 21.831], [0.905, 7.167, 21.838], [5.029, 5.411, 20.099], [3.626, 0.167, 22.025], [2.295, 8.919, 20.061], [5.018, 0.092, 18.238], [2.161, 0.164, 23.424], [2.258, 1.902, 19.885], [6.423, 7.174, 19.68], [8.659, 5.354, 15.421], [7.846, 3.723, 18.144], [4.995, 1.952, 20.118], [0.858, 5.419, 23.791], [3.975, 5.549, 16.258], [8.548, 5.417, 23.842], [4.74, 5.414, 22.314], [3.774, 5.49, 18.402], [6.11, 1.917, 23.786], [5.024, 8.922, 20.223], [9.28, 9.25, 16.303], [8.968, 5.388, 18.58], [7.524, 9.093, 19.606], [8.879, 0.164, 22.033], [0.905, 0.163, 21.843], [6.154, 0.164, 21.833], [9.127, 8.753, 18.408], [9.99, 5.418, 22.318], [4.035, 10.361, 15.481], [8.711, 0.365, 16.039], [1.864, 6.732, 14.775], [2.848, 3.786, 14.784], [4.147, 3.638, 15.768], [8.848, 4.729, 13.954], [7.862, 7.081, 18.166], [5.472, 3.729, 14.825], [4.035, 8.17, 15.156], [5.604, 4.143, 12.681], [10.052, 0.144, 18.466], [5.044, 7.256, 18.266], [3.487, 6.643, 14.804], [1.07, 2.889, 15.744], [0.21, 7.273, 15.943], [7.535, 1.828, 19.76], [0.063, 4.428, 13.866], [2.558, 7.247, 18.151], [3.905, 6.178, 13.022], [2.584, 3.685, 18.088]]}, "structure_after_r2SCAN": {"cell_angstrom": [10.5, 10.5, 29.0], "elements": "O O O O Si O Si O O O O O Si O O Si Si Si O Si Si O O O Si O Si O O Si O O O Si O O O O O Si Si O O Si O O O O O Si Si O O O O O O Si Si O Si O O O Si Si O O Si O O Si O O Hf Hf O O O O O O O O O Hf Hf O Hf O Hf Hf Hf Hf O O Hf O Hf O O O O O O O O Hf Hf O Hf Hf Hf O O O Hf O O O O O O Hf O Hf O O O O O O Hf Hf O O O Hf O O O O Hf Hf Ag V O O V V O O O Ag O O V Ag Ag O O O O O", "tags": "10110000110111101011100100001110110111110001000101110100000011100101001011211212112221121211122221221211121222221122222121121111121221211112221211111111111111111111", "positions_angstrom": [[5.401, 9.918, 11.749], [8.443, 6.073, 7.696], [7.328, 7.895, 11.4], [6.11, 1.715, 12.775], [9.724, 2.888, 8.177], [2.887, 0.908, 7.881], [4.263, 3.494, 6.849], [10.034, 6.24, 5.686], [3.494, 9.032, 8.688], [2.449, 2.78, 10.602], [4.219, 4.968, 6.182], [9.571, 6.671, 10.244], [3.9, 3.18, 10.041], [5.184, 7.702, 10.09], [1.774, 5.093, 11.91], [7.697, 0.242, 5.707], [2.187, 1.482, 11.628], [8.454, 5.959, 6.062], [8.562, 1.375, 11.821], [3.172, 5.775, 11.497], [6.116, 8.829, 10.779], [3.634, 6.554, 8.044], [2.22, 6.694, 5.88], [0.621, 0.988, 11.231], [1.938, 1.7, 6.795], [7.77, 4.581, 5.472], [6.352, 8.117, 5.966], [4.83, 7.526, 5.822], [7.642, 5.359, 10.165], [7.674, 1.732, 13.11], [10.168, 3.468, 11.442], [3.028, 2.708, 6.093], [8.928, 8.854, 8.908], [8.978, 5.568, 9.139], [8.655, 2.882, 6.989], [9.33, 1.942, 9.432], [3.55, 1.158, 12.636], [4.169, 4.671, 10.727], [7.866, 0.563, 14.222], [9.834, 1.923, 10.98], [7.491, 9.409, 8.35], [9.236, 10.458, 5.263], [0.541, 7.594, 7.78], [2.547, 10.275, 9.112], [6.641, 9.567, 5.234], [3.904, 3.24, 8.441], [10.012, 4.357, 8.812], [6.692, 9.837, 9.657], [6.643, 8.289, 7.549], [3.763, 7.565, 9.303], [8.211, 6.546, 11.206], [2.954, 0.368, 10.535], [7.672, 0.173, 7.341], [1.168, 9.439, 9.602], [0.144, 10.117, 7.548], [0.609, 8.67, 5.379], [5.844, 3.1, 6.678], [0.024, 8.908, 8.628], [0.727, 7.261, 6.18], [7.322, 1.73, 5.154], [0.901, 3.86, 12.45], [1.553, 2.476, 12.923], [2.787, 6.944, 10.437], [1.306, 0.767, 5.623], [0.179, 10.134, 5.918], [4.963, 1.012, 11.834], [0.671, 2.4, 7.596], [8.447, 5.932, 12.699], [3.73, 6.478, 6.446], [7.495, 7.1, 5.42], [5.002, 2.091, 10.572], [7.357, 3.101, 6.061], [10.537, 5.583, 19.528], [10.63, 3.867, 17.554], [7.707, 7.342, 22.817], [1.49, 3.864, 19.098], [7.825, 5.576, 19.349], [8.854, 2.093, 23.245], [2.598, 5.592, 19.369], [9.181, 3.844, 21.432], [8.186, 3.183, 13.684], [10.562, 8.965, 19.568], [3.604, 5.589, 23.243], [1.207, 3.84, 21.239], [1.168, 9.092, 23.198], [1.458, 0.337, 19.12], [9.374, 2.215, 17.93], [8.856, 9.091, 23.245], [6.672, 3.837, 19.058], [6.455, 3.845, 21.232], [4.011, 9.079, 18.001], [4.029, 2.053, 17.82], [1.468, 7.313, 19.119], [7.707, 3.843, 22.819], [3.61, 9.096, 23.242], [6.414, 9.094, 23.186], [5.046, 9.095, 21.712], [4.252, 2.152, 15.769], [10.298, 9.093, 21.723], [3.609, 2.093, 23.241], [10.613, 7.283, 17.566], [3.926, 3.843, 21.424], [5.329, 3.889, 17.53], [7.942, 0.548, 17.116], [2.787, 0.27, 17.519], [3.93, 7.343, 21.432], [9.821, 1.792, 15.75], [5.046, 2.095, 21.712], [7.71, 0.341, 22.818], [1.165, 2.094, 23.2], [10.298, 2.094, 21.724], [2.46, 3.841, 22.822], [6.63, 0.367, 19.118], [10.566, 2.196, 19.574], [9.179, 7.346, 21.427], [6.409, 5.594, 23.189], [2.46, 7.343, 22.823], [6.456, 7.341, 21.23], [1.208, 7.346, 21.238], [5.327, 5.584, 19.54], [3.929, 0.345, 21.425], [2.586, 9.099, 19.436], [5.295, 0.274, 17.634], [2.464, 0.342, 22.824], [2.56, 2.083, 19.284], [6.717, 7.353, 19.095], [8.824, 5.368, 15.453], [8.118, 3.832, 17.586], [5.3, 2.111, 19.515], [1.162, 5.597, 23.19], [4.261, 5.736, 15.788], [8.852, 5.595, 23.242], [5.043, 5.592, 21.714], [4.055, 5.664, 17.899], [6.414, 2.096, 23.186], [5.307, 9.116, 19.607], [9.526, 9.367, 15.753], [9.231, 5.566, 17.884], [7.826, 9.215, 19.165], [9.182, 0.343, 21.432], [1.208, 0.342, 21.243], [6.457, 0.342, 21.232], [9.385, 8.934, 17.9], [10.294, 5.596, 21.718], [4.018, 10.598, 14.911], [8.836, 0.437, 15.661], [1.988, 6.732, 14.484], [3.224, 4.05, 14.191], [4.469, 3.872, 15.233], [8.934, 4.754, 13.962], [8.125, 7.3, 17.571], [5.837, 4.081, 14.352], [4.05, 8.384, 14.83], [6.001, 4.506, 12.207], [10.394, 0.314, 17.852], [5.325, 7.419, 17.693], [3.62, 6.822, 14.474], [1.436, 3.153, 15.541], [0.495, 7.93, 15.212], [7.836, 2.013, 19.273], [0.134, 4.494, 13.797], [2.837, 7.395, 17.581], [4.048, 6.375, 12.733], [2.853, 3.875, 17.493]]}, "run_times": ["melt and quench of 2 cells with the learned potential PET-MAD, 64 runs (164 atoms): 2,254 to 5,257 s each on 4 vCPUs (AMD EPYC, Intel Xeon).", "r²SCAN relaxation, 126 runs (164 atoms): 85 to 1,202 s each on 16 vCPUs (AMD EPYC, Intel Xeon).", "HSE06 single point, 4 runs (164 atoms): 884 to 1,703 s each on 16 vCPUs (Intel Xeon)."]}